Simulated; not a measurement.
{"formula": "C13H15ClN4O3", "space_group": "P1", "property": "relaxed structure and formation energy", "method": {"name": "r²SCAN+rVV10", "program": "dft", "known_error": "On molecular and organic crystals with hydrogen in our tests, none with a Hubbard U, it put 14 formation energies 0.1 eV per atom below their measured enthalpies, and made volumes 5% too small, on average. Its competing phases and elements may have used any of our builds. Put on one zero, their energies agreed within 0.13 meV per atom in nine of ten, but about one magnetic run in fifty ended in another state."}, "notes": ["The hull is built from a list of measured and predicted phases of these elements, in the same method. Most of those were relaxed by a learned potential and then loosely by DFT, which in a few left the potential's cell as it was.", "The formation energy leaves out zero-point energy, which matters with so much hydrogen.", "The cohesive energy is relative to free atoms, and not to free molecules.", "An organic compound can lie far above the hull and still keep, since its bonds change only over high barriers.", "The groups are judged by their atoms' distances, and leave out bonds to metals.", "A label such as C1 counts that element's sites, in the structure's order.", "The formation energy is relative to graphite, H₂ molecules, O₂ molecules, N₂ molecules and Cl₂ molecules.", "Our list of phases has no other structure of this formula, so none was compared.", "In a crystal of molecules, the gap in r²SCAN+rVV10 was typically 35 to 45% narrower than by G₀W₀ in our tests."], "structure": {"cell": {"a": 6.806, "b": 8.64, "c": 12.555, "alpha": 76.6, "beta": 79.82, "gamma": 75.87}, "sites": [["C", "1a", 0, 0, 0], ["C", "1a", 0.003, 0.0061, 0.7151], ["C", "1a", 0.0652, 0.6883, 0.2405], ["C", "1a", 0.1777, 0.7112, 0.0315], ["C", "1a", 0.2156, 0.9835, 0.0296], ["C", "1a", 0.2213, 0.4492, 0.3015], ["C", "1a", 0.2662, 0.4747, 0.1855], ["C", "1a", 0.3083, 0.2963, 0.3566], ["C", "1a", 0.3317, 0.8226, -0.0016], ["C", "1a", 0.4241, 0.7502, 0.5183], ["C", "1a", 0.4499, 0.2248, 0.1905], ["C", "1a", 0.5392, 0.5798, 0.5023], ["C", "1a", 0.552, 0.679, 0.2918], ["C", "1a", 0.5914, 0.8457, 0.5093], ["C", "1a", 0.6093, 0.5338, 0.8451], ["C", "1a", 0.6764, 0.048, 0.8451], ["C", "1a", 0.7111, 0.4295, 0.3514], ["C", "1a", 0.7348, 0.5505, 0.5575], ["C", "1a", 0.7379, 0.4721, 0.2351], ["C", "1a", 0.7517, 0.5516, 0.7388], ["C", "1a", 0.757, 0.72, 0.5684], ["C", "1a", 0.8624, 0.3523, 0.1828], ["C", "1a", 0.8977, 0.1814, 0.3513], ["C", "1a", 0.9068, 0.9911, 0.8337], ["C", "1a", 0.9771, 0.4947, 0.753], ["C", "1a", 0.9755, 0.8255, 0.0015], ["H", "1a", 0.0175, 0.5687, 0.802], ["H", "1a", 0.0707, 0.5078, 0.6724], ["H", "1a", 0.1211, 0.0613, 0.1705], ["H", "1a", 0.169, 0.9715, 0.7115], ["H", "1a", 0.2164, 0.6129, 0.9856], ["H", "1a", 0.2774, 0.088, 0.9812], ["H", "1a", 0.309, 0.8089, 0.4628], ["H", "1a", 0.3451, 0.7373, 0.6026], ["H", "1a", 0.3693, 0.8403, 0.9089], ["H", "1a", 0.4714, 0.7723, 0.0367], ["H", "1a", 0.4543, 0.4856, 0.543], ["H", "1a", 0.4522, 0.5778, 0.8265], ["H", "1a", 0.4568, 0.7981, 0.2938], ["H", "1a", 0.5407, 0.1288, 0.149], ["H", "1a", 0.5381, 0.9489, 0.5514], ["H", "1a", 0.5816, 0.9962, 0.3668], ["H", "1a", 0.6109, 0.9739, 0.8072], ["H", "1a", 0.6135, 0.0362, 0.9321], ["H", "1a", 0.63, 0.4067, 0.8871], ["H", "1a", 0.64, 0.6041, 0.8995], ["H", "1a", 0.6354, 0.1751, 0.804], ["H", "1a", 0.8686, 0.4854, 0.512], ["H", "1a", 0.8421, 0.7901, 0.0555], ["H", "1a", 0.9093, 0.7442, 0.5359], ["H", "1a", 0.8809, 0.0646, 0.0548], ["H", "1a", 0.9622, 0.0607, 0.3946], ["H", "1a", 0.9492, 0.9261, 0.6763], ["H", "1a", 0.9578, 0.1313, 0.671], ["H", "1a", 0.9691, 0.8084, 0.2354], ["H", "1a", 1.0094, 0.3667, 0.7936], ["O", "1a", 0.2188, 0.9693, 0.144], ["O", "1a", 0.6757, 0.897, 0.3987], ["O", "1a", 0.6984, 0.4652, 0.6676], ["O", "1a", 0.7094, 0.7179, 0.6835], ["O", "1a", 0.9643, 0.8257, 0.8894], ["O", "1a", 0.9948, 0.0808, 0.8881], ["N", "1a", 0.0956, 0.5847, 0.3339], ["N", "1a", 0.1649, 0.63, 0.148], ["N", "1a", 0.3791, 0.3668, 0.1273], ["N", "1a", 0.4212, 0.1848, 0.3015], ["N", "1a", 0.5928, 0.5657, 0.386], ["N", "1a", 0.6359, 0.6282, 0.1999], ["N", "1a", 0.7865, 0.2866, 0.4121], ["N", "1a", 0.9401, 0.2079, 0.2405], ["Cl", "1a", 0.2696, 0.2461, 0.4987], ["Cl", "1a", 0.9232, 0.3878, 0.0417]], "relaxed_in": "r²SCAN+rVV10", "before_relaxation": {"source": "a measured one from the Crystallography Open Database", "space_group": "P1", "cell": {"a": 6.893, "b": 8.851, "c": 12.618, "alpha": 75.92, "beta": 80.01, "gamma": 75.82}, "sites": [["C", "1a", 0, 0, 0], ["C", "1a", 0.0035, 0.0024, 0.7168], ["C", "1a", 0.0669, 0.6859, 0.2434], ["C", "1a", 0.1743, 0.7165, 0.0332], ["C", "1a", 0.212, 0.9831, 0.0308], ["C", "1a", 0.2232, 0.4495, 0.3015], ["C", "1a", 0.2645, 0.4794, 0.1858], ["C", "1a", 0.3109, 0.2986, 0.3552], ["C", "1a", 0.327, 0.8252, 0.0014], ["C", "1a", 0.4231, 0.7453, 0.5117], ["C", "1a", 0.4472, 0.2354, 0.1883], ["C", "1a", 0.5403, 0.5782, 0.4984], ["C", "1a", 0.559, 0.6753, 0.287], ["C", "1a", 0.5855, 0.841, 0.5039], ["C", "1a", 0.6055, 0.542, 0.842], ["C", "1a", 0.6808, 0.0508, 0.8433], ["C", "1a", 0.7147, 0.4301, 0.3499], ["C", "1a", 0.7302, 0.5522, 0.5556], ["C", "1a", 0.7428, 0.4711, 0.234], ["C", "1a", 0.7457, 0.5563, 0.7355], ["C", "1a", 0.7514, 0.7191, 0.5632], ["C", "1a", 0.8644, 0.3526, 0.1834], ["C", "1a", 0.896, 0.1855, 0.3529], ["C", "1a", 0.9072, 0.9909, 0.8346], ["C", "1a", 0.9671, 0.4968, 0.751], ["C", "1a", 0.9739, 0.8294, 0.0042], ["H", "1a", 0.0037, 0.5579, 0.7968], ["H", "1a", 0.0492, 0.5103, 0.679], ["H", "1a", 0.1348, 0.0485, 0.1657], ["H", "1a", 0.1502, 0.9682, 0.7152], ["H", "1a", 0.2114, 0.636, 0.9856], ["H", "1a", 0.2748, 0.0732, 0.987], ["H", "1a", 0.3354, 0.7945, 0.4526], ["H", "1a", 0.3383, 0.7403, 0.5838], ["H", "1a", 0.3752, 0.84, 0.9217], ["H", "1a", 0.4443, 0.7793, 0.0432], ["H", "1a", 0.4588, 0.4976, 0.5377], ["H", "1a", 0.4655, 0.5794, 0.826], ["H", "1a", 0.4786, 0.7793, 0.2866], ["H", "1a", 0.5257, 0.1563, 0.1501], ["H", "1a", 0.5317, 0.9321, 0.5421], ["H", "1a", 0.5968, 0.9832, 0.3668], ["H", "1a", 0.6212, 0.9871, 0.8095], ["H", "1a", 0.6253, 0.0415, 0.921], ["H", "1a", 0.6264, 0.4304, 0.8813], ["H", "1a", 0.6338, 0.6072, 0.8878], ["H", "1a", 0.6493, 0.1628, 0.805], ["H", "1a", 0.8535, 0.4935, 0.5163], ["H", "1a", 0.8551, 0.8009, 0.0562], ["H", "1a", 0.8887, 0.7395, 0.5324], ["H", "1a", 0.8919, 0.057, 0.049], ["H", "1a", 0.9491, 0.082, 0.3929], ["H", "1a", 0.9535, 0.9335, 0.6826], ["H", "1a", 0.9693, 0.113, 0.6762], ["H", "1a", 0.9846, 0.7896, 0.2412], ["H", "1a", 0.9914, 0.3837, 0.7871], ["O", "1a", 0.2118, 0.9682, 0.1458], ["O", "1a", 0.6683, 0.8953, 0.3938], ["O", "1a", 0.6885, 0.4722, 0.6669], ["O", "1a", 0.7077, 0.7183, 0.6782], ["O", "1a", 0.9589, 0.8293, 0.8927], ["O", "1a", 0.9974, 0.0772, 0.887], ["N", "1a", 0.0987, 0.581, 0.336], ["N", "1a", 0.1637, 0.6324, 0.1497], ["N", "1a", 0.3754, 0.3764, 0.1258], ["N", "1a", 0.4221, 0.191, 0.2994], ["N", "1a", 0.5978, 0.5641, 0.3827], ["N", "1a", 0.6429, 0.6251, 0.1963], ["N", "1a", 0.787, 0.2893, 0.4124], ["N", "1a", 0.94, 0.2102, 0.2423], ["Cl", "1a", 0.2759, 0.2446, 0.4966], ["Cl", "1a", 0.9237, 0.3865, 0.0429]]}}, "values": {"formation_energy_eV_per_atom": -0.208, "energy_above_hull_meV_per_atom": 264, "cohesive_energy_eV_per_atom": 4.77, "band_gap_eV": 3.43, "gap_is_direct": true, "least_direct_gap_eV": 3.43, "density_g_per_cm3": 1.49, "volume_Å3_per_atom": 9.59, "magnetic_order": "none", "covalent_groups_of_non_metals_per_formula_unit": {"C13H15ClN4O3": 1}, "dimensions_of_bonding": 0, "is_polar": true, "nearest_neighbours_Å": {"H–O": 0.98, "C–H": 1.08, "C–N": 1.32, "C–O": 1.42, "C–Cl": 1.72}, "neighbours": {"C1, C5, C14, C18, C21 and C26": "1 H at 1.09 to 1.10 Å, 1 O at 1.42 Å and 2 C at 1.52 to 1.55 Å", "C2, C15, C16 and C25": "3 H at 1.09 Å and 1 C at 1.50 to 1.52 Å", "C3, C11, C13 and C23": "1 H at 1.08 Å and 2 N at 1.32 to 1.37 Å (N–C–N 114 to 127°)", "C4 and C12": "1 H at 1.09 Å, 1 N at 1.47 Å and 2 C at 1.53 to 1.55 Å", "C6 and C19": "1 N at 1.37 Å and 2 C at 1.38 to 1.41 Å", "C7 and C17": "2 N at 1.33 to 1.37 Å and 1 C at 1.41 Å", "C8 and C22": "1 N at 1.32 to 1.33 Å, 1 C at 1.38 Å (N–C–C 121°) and 1 Cl at 1.72 Å", "C9 and C10": "2 H at 1.09 Å (107 to 109° apart) and 2 C at 1.52 to 1.54 Å (C–C–C 105°)", "C20 and C24": "2 O at 1.43 Å and 2 C at 1.50 to 1.52 Å", "H1, H2, H4, H5, H6, H7, H8, H9, H10, H11, H12, H13, H14, H15, H17, H18, H19, H20, H21, H22, H23, H24, H25, H26, H27, H28, H29 and H30": "1 C at 1.08 to 1.10 Å", "H3 and H16": "1 O at 0.98 to 0.99 Å, facing 1 N at 1.81 to 1.83 Å (O–H···N 171 to 176°)", "O1 and O2": "1 H at 0.98 to 0.99 Å and 1 C at 1.42 Å", "O3, O4, O5 and O6": "2 C at 1.42 to 1.43 Å (107 to 108° apart)", "N1, N3, N4, N6, N7 and N8": "2 C at 1.32 to 1.37 Å (104 to 119° apart)", "N2 and N5": "3 C at 1.37 to 1.47 Å", "Cl1 and Cl2": "1 C at 1.72 Å"}, "lowest_mixture_of_other_formulas": [{"formula": "C", "share_of_atoms": 0.333}, {"formula": "NH4CH2O2N", "space_group": "Ibam", "share_of_atoms": 0.306, "formation_energy_eV_per_atom": -0.731, "structure_is_from": "the Materials Project"}, {"formula": "NH3·H2O", "space_group": "Pbca", "share_of_atoms": 0.194, "formation_energy_eV_per_atom": -0.675}, {"formula": "NH4Cl", "space_group": "P-43m", "share_of_atoms": 0.167, "formation_energy_eV_per_atom": -0.706, "structure_is_from": "the Materials Project"}], "energy_above_that_mixture_meV_per_atom": 264}, "measured": ["Measured at 100 K: a = 6.893 Å, b = 8.851 Å, c = 12.618 Å, α = 75.92°, β = 80.01° and γ = 75.82° (Journal of Organic Chemistry, 2006; COD 4021700). The relaxed volume is 3.9% smaller. In the measured cell, the relaxed fractional coordinates put every atom but H within 0.10 Å of its measured place, and every H within 0.24 Å. A measured place of H is often rough, above all where it was found with X-rays, which hardly see H and put it too near the atom that it is bonded to."], "notes_on_the_results": {"notes": ["DFT reaches this structure both by itself and after a learned potential has taken the relaxation's first steps. No distortion of lower symmetry was looked for, except any that an order of spins or orbitals brings, so the crystal may be unstable against one.", "The strongest bonds, judged by their lengths, form separate C₁₃H₁₅O₃N₄Cl groups, and the shortest contact between those is H–N at 1.81 Å. Between atoms other than H it is O–N at 2.78 Å.", "No moments survive from a start with parallel spins.", "The band gap is direct, at Γ."]}, "run_times": {"relaxation_and_ground_state": ["The learned potential PET-MAD, first guess at the structure, which DFT may not use (72 atoms): 1.8 min on 4 vCPUs (AMD EPYC).", "r²SCAN+rVV10 single point, 2 runs (72 atoms, 18 k-points, spin-polarised): 25 to 29 s each on 16 vCPUs (AMD EPYC).", "r²SCAN+rVV10 relaxation, 4 runs (72 atoms): from 16 s (18 k-points, 2 steps) to 58 s (72 k-points, 2 steps) on 16 vCPUs, summing to 2.9 min.", "r²SCAN+rVV10 single point with band energies, 2 runs (72 atoms, 18 k-points): 23 s (bands at 7 k-points) and 53 s (bands at 94 k-points) on 16 vCPUs.", "Together these used 89 vCPU-minutes."]}}